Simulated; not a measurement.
{"formula": "MnNb4S8", "space_group": "P6_3/mmc", "property": "band gap", "method": {"name": "HSE06, without phonons or spin–orbit coupling", "program": "dft", "known_error": "In our tests HSE06 left no gap in two magnets that are measured to have one of about 1 eV or more."}, "notes": ["The calculation keeps the crystal's symmetry, so it could miss a gap that needs orbitals or charges to order, or atoms to pair.", "Spin–orbit coupling, which is left out, can open a gap in a partly filled 4d or 5d shell.", "The remaining notes are on the crystal's structure and ground state.", "Without a U, r²SCAN can turn an insulating sulfide or selenide with moments into a metal, as r²SCAN did GaV₄S₈ in our tests, though most such metals had no gap in HSE06 either.", "r²SCAN can give a metal moments that are too large, or that the real one lacks, and can choose the wrong order."], "structure": {"cell": {"a": 6.714, "c": 12.489}, "sites": [["Mn", "2a", 0, 0, 0], ["Nb", "2b", 0, 0, 0.25], ["Nb", "6h", 0.5064, 1.0128, 0.25], ["S", "4f", "1/3", "2/3", 0.6224], ["S", "12k", 0.168, 0.336, 0.1262]], "relaxed_in": "r²SCAN", "starting_structure": "a measured one from the Crystallography Open Database"}, "values": {"band_gap_eV": 0.0}, "ground_state": {"method": "r²SCAN", "program": "dft", "energy_above_hull_meV_per_atom": 0, "band_gap_eV": 0.0, "magnetic_order": "ferromagnetic"}, "notes_on_the_results": {"notes": ["Neither spin has a gap at the Fermi level in HSE06."]}, "run_times": {"this_property": ["HSE06 single point with band energies, 2 runs (26 atoms, 48 k-points, bands at 2 k-points, spin-polarised): 3.2 to 3.3 min each on 32 vCPUs (AMD EPYC).", "PBEsol+U single point, 2 runs (26 atoms, 18 k-points, spin-polarised): 19 to 20 s each on 4 vCPUs (AMD EPYC).", "PBEsol+U search for the lowest filling of the orbitals (26 atoms, 18 k-points, spin-polarised, light settings): 10 min on 4 vCPUs (AMD EPYC).", "Together these used 4.2 vCPU-hours."]}}